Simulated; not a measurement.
{"formula": "Ni3TeO6", "space_group": "R3", "property": "electronic permittivity and Born charges", "method": {"name": "HSE06 perturbation theory, with the ions held, on the structure from r²SCAN+U (U = 2.4 eV on Ni), in its magnetic order", "program": "dft", "known_error": "In our tests of HSE06 on 15 magnetic insulators, beside four in which it gave no value or didn't finish, the electronic permittivity was typically 6% from the measured one, and no crystal's mean error was much over 10%, except in two compounds of Eu, whose values were 20 and 51% too high."}, "notes": ["The indices and the reflectance, at normal incidence, hold well below the gap and above the vibrations, and the polarisability is by Clausius and Mossotti's relation. A single permittivity is a mean over directions, and the single index and the reflectance follow from the mean electronic permittivity. The principal indices are listed lowest first, and the birefringence is their spread.", "Tensors have x along a and y in the plane of a and b, and a Born tensor is that of the atom at its site's listed position, with a row for each direction of the field. An element's sites are numbered in the structure's order.", "The structure's stability wasn't tested in HSE06.", "The values leave out spin–orbit coupling.", "The remaining notes are on the crystal's structure and ground state.", "In our tests on oxides of divalent Mn or Ni, the gap in r²SCAN with a U was mostly too narrow, by up to 1.8 eV.", "r²SCAN+U can choose the wrong magnetic order, or give one to a crystal that really has none."], "caution": "Some of these results are doubtful; see the notes after them.", "structure": {"cell": {"a": 5.117, "c": 13.805}, "sites": [["Ni", "3a", 0, 0, 0], ["Ni", "3a", 0, 0, 0.2025], ["Ni", "3a", 0, 0, 0.4933], ["Te", "3a", 0, 0, 0.694], ["O", "9b", 0.0308, 0.6916, 0.764], ["O", "9b", 0.0405, 0.3706, 0.2694]], "relaxed_in": "r²SCAN+U (U = 2.4 eV on Ni)", "starting_structure": "a measured one from the Crystallography Open Database"}, "values": {"electronic_permittivity": 4.34, "refractive_index": 2.08, "principal_refractive_indices": [2.084, 2.084, 2.085], "birefringence": 0.001, "reflectance_below_the_gap": 0.124, "electronic_polarisability_Å3_per_formula_unit": 13.1, "electronic_permittivity_tensor": [[4.34, 0, 0], [0, 4.34, 0], [0, 0, 4.35]], "born_charges_e": [{"site": "Ni1", "mean": 1.99, "tensor": [[2.16, -0.03, 0], [0.03, 2.16, 0], [0, 0, 1.64]]}, {"site": "Ni2", "mean": 2.37, "tensor": [[2.31, 0.25, 0], [-0.25, 2.31, 0], [0, 0, 2.5]]}, {"site": "Ni3", "mean": 2.12, "tensor": [[2.0, -0.08, 0], [0.08, 2.0, 0], [0, 0, 2.38]]}, {"site": "Te", "mean": 5.19, "tensor": [[5.17, -0.23, 0], [0.23, 5.17, 0], [0, 0, 5.22]]}, {"site": "O1", "mean": -1.98, "tensor": [[-2.06, 0.24, -0.16], [0.22, -1.95, 0.5], [-0.2, 0.67, -1.94]]}, {"site": "O2", "mean": -1.91, "tensor": [[-1.76, -0.19, 0.23], [-0.23, -1.99, -0.35], [0.29, -0.31, -1.97]]}]}, "ground_state": {"method": "r²SCAN+U", "program": "dft", "energy_above_hull_meV_per_atom": 0, "magnetic_order": "antiferromagnetic"}, "notes_on_the_results": {"notes": ["The field's k-mesh was a little too coarse. So HSE06's response is corrected by half of the change that PBEsol+U shows from that mesh to a converged one, since HSE06's electronic permittivity changed by about that share in our tests. Uncorrected, the mean electronic permittivity is 4.32."]}, "run_times": {"this_property": ["HSE06 single point (20 atoms, 25 k-points, spin-polarised): 1.9 min on 16 vCPUs (AMD EPYC).", "HSE06 DFPT permittivity and Born charges with their ground state (20 atoms, 25 k-points, spin-polarised): 23 min on 32 vCPUs (AMD EPYC).", "PBEsol+U single point (20 atoms, 49 k-points, spin-polarised): 11 s on 4 vCPUs (AMD EPYC).", "PBEsol+U single point (20 atoms, 242 k-points, spin-polarised): 40 s on 16 vCPUs (AMD EPYC).", "PBEsol+U single point with band energies, 3 runs (20 atoms, 242 k-points, spin-polarised): from 37 s (bands at 47 k-points) to 44 s (bands at 15 k-points) on 16 vCPUs (AMD EPYC), summing to 2.0 min.", "PBEsol+U DFPT permittivity and Born charges with their ground state, 2 runs (20 atoms, spin-polarised): 1.9 min (25 k-points) and 4.4 min (81 k-points, 200-point k-mesh for the field's response in a reduced basis) on 16 vCPUs (AMD EPYC).", "Together these used 15 vCPU-hours."]}}